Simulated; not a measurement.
{"formula": "BaInO3", "space_group": "Pm-3m", "property": "relaxed structure and formation energy", "method": {"name": "r²SCAN", "program": "dft", "known_error": "On oxides and halides in our tests, it missed measured formation enthalpies by 0.07 eV per atom and volumes by 1% on average. Its competing phases and elements may have used one too. Put on one zero, their energies agreed within 0.13 meV per atom in nine of ten, but about one magnetic run in fifty ended in another state."}, "notes": ["The hull is built from a list of measured and predicted phases of these elements, in the same method. Most of those were relaxed by a learned potential and then loosely by DFT, which in a few left the potential's cell as it was.", "The states at the Fermi level are averaged over about 0.1 eV.", "The formation energy is relative to bcc Ba, tetragonal In and O₂ molecules.", "Our list of phases has no other structure of this formula, so none was compared.", "The relaxed crystal is itself among the listed phases, one from the Materials Project.", "r²SCAN can give a metal moments that are too large, or that the real one lacks, and can choose the wrong order."], "caution": "Some of these results are doubtful; see the notes after them.", "values": {"formation_energy_eV_per_atom": -2.006, "energy_above_hull_meV_per_atom": 140, "cohesive_energy_eV_per_atom": 4.6, "band_gap_eV": 0.0, "states_at_fermi_level_per_eV_per_atom": 0.61, "unenhanced_sommerfeld_coefficient_mJ_per_K2_per_mol_of_atoms": 1.43, "density_g_per_cm3": 6.58, "volume_Å3_per_atom": 15.14, "magnetic_order": "ferromagnetic", "kind_of_order_is_decided_in_this_method": true, "net_moment_μB_per_formula_unit": 1.0, "dimensions_of_bonding": 3, "is_polar": false, "nearest_neighbours_Å": {"In–O": 2.12, "Ba–O": 2.99}, "neighbours": {"Ba": "12 O at 2.99 Å [BaO₁₂ cuboctahedron]", "In": "6 O at 2.12 Å [InO₆ octahedron]", "O": "2 In at 2.12 Å (180° apart) and 4 Ba at 2.99 Å"}, "shortest_distances_of_other_pairs_Å": {"Ba–In": 3.66}, "lowest_mixture_of_other_formulas": [{"formula": "BaIn2O4", "space_group": "P2_1/m", "share_of_atoms": 0.7, "formation_energy_eV_per_atom": -2.17, "structure_is_from": "OQMD"}, {"formula": "BaO2", "space_group": "I4/mmm", "share_of_atoms": 0.3, "formation_energy_eV_per_atom": -2.087, "structure_is_from": "the Materials Project"}], "energy_above_that_mixture_meV_per_atom": 140}, "structure": {"cell": {"a": 4.23}, "sites": [["Ba", "1a", 0, 0, 0], ["In", "1b", 0.5, 0.5, 0.5], ["O", "3c", 0, 0.5, 0.5]], "relaxed_in": "r²SCAN", "before_relaxation": {"source": "a calculated one from the Materials Project", "space_group": "Amm2", "cell": {"a": 8.65, "b": 6.019, "c": 6.091}, "sites": [["Ba", "4c", 0.2344, 0, 0], ["In", "2a", 0, 0, 0.4971], ["In", "2b", 0.5, 0, 0.5253], ["O", "4c", 0.2534, 0, 0.4881], ["O", "4d", 0, 0.2449, 0.7521], ["O", "4e", 0.5, 0.197, 0.8275]]}}, "notes_on_the_results": {"notes": ["DFT reaches this structure both by itself and after a learned potential has taken the relaxation's first steps. No distortion of lower symmetry was looked for, except any that an order of spins or orbitals brings, so the crystal may be unstable against one.", "The crystal's relaxation began in space group Amm2 with 10 atoms in the primitive cell, and ended within 0.03 Å of the higher symmetry of space group Pm-3m.", "Through its 12 O, Ba shares faces with 6 Ba and 8 In, and corners with 12 Ba. Through its 6 O, In shares faces with 8 Ba, and corners with 6 In (In–O–In 180°).", "The crystal's carriers and moments are those of holes in its anions' p bands. A functional without exact exchange spreads such holes too far, and so can a hybrid on the same symmetric structure. A real crystal would probably trap them, on single anions or in bonds between two, and not be a magnetic metal."]}, "run_times": {"relaxation_and_ground_state": ["The learned potential PET-MAD, first guess at the structure, which DFT may not use (10 atoms): 9 s on 4 vCPUs (Intel Xeon).", "r²SCAN single point, 11 runs: from 9 s (10 atoms, 144 k-points, light settings) to 32 s (20 atoms, 72 k-points, spin-polarised, light settings) on 4 vCPUs (AMD EPYC), summing to 3.6 min.", "r²SCAN single point, 3 runs (20 atoms, spin-polarised, light settings): from 14 s to 18 s (both of those: 64 k-points) on 16 vCPUs (AMD EPYC), summing to 48 s.", "r²SCAN relaxation, 8 runs: from 12 s (10 atoms, 100 k-points, spin-polarised, 6 steps) to 63 s (20 atoms, 288 k-points, spin-polarised, 4 steps) on 16 vCPUs (AMD EPYC), summing to 3.6 min.", "r²SCAN single point, 2 runs (10 atoms, 144 k-points, spin-polarised, light settings): 24 to 33 s each on 4 vCPUs (AMD EPYC).", "r²SCAN single point with band energies (5 atoms, 1,152 k-points, bands at 454 k-points, spin-polarised): 15 s on 16 vCPUs (AMD EPYC).", "r²SCAN single point with band energies (5 atoms, 1,152 k-points, bands at 8 k-points, spin-polarised): 25 s on 4 vCPUs (AMD EPYC).", "Together these used 95 vCPU-minutes."]}}